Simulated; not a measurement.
{"formula": "BaNi4As2", "space_group": "Cmmm", "property": "Bader charges", "method": {"name": "r²SCAN, with Bader's analysis of the density", "program": "our DFT code", "known_error": "In our tests on over 100 crystals, our DFT code's and VASP's mean charges of an element differed by 0.01 e in the median, and by about 0.3 e at most, in perchlorates, where our DFT code's match a calculation with all the electrons."}, "notes": ["A Bader charge is not an oxidation state: in a salt it's usually smaller, and in an alloy it also counts how the atoms share the space.", "Our own script averages the atoms' charges, and gives any maximum of the density on a bond between two like atoms of a non-metal or metalloid to those atoms.", "Electrons between the atoms, as in an electride, count as an atom's unless the density has a maximum there."], "caution": "The crystal's structure or ground state is in some doubt; see the notes after the results.", "structure": {"cell": {"a": 3.881, "b": 15.963, "c": 3.864}, "sites": [["Ba", "2a", 0, 0, 0], ["Ni", "4i", 0, 0.2988, 0], ["Ni", "4j", 0, 0.2008, 0.5], ["As", "4j", 0, 0.3768, 0.5]], "relaxed_in": "r²SCAN", "starting_structure": "a calculated one from the Alexandria database"}, "values": {"mean_charges_e": {"Ba": 1.3, "Ni": 0.02, "As": -0.69}, "mean_basin_volumes_Å3": {"Ba": 25.4, "Ni": 12.4, "As": 22.2}}, "ground_state": {"method": "r²SCAN", "program": "our DFT code", "energy_above_hull_meV_per_atom": 67, "magnetic_order": "antiferromagnetic", "kind_of_order_is_decided_in_this_method": false}, "notes_on_the_results": {"notes": ["The remaining notes are on the crystal's structure and ground state.", "Another structure of this formula, one from Alexandria in space group R-3m, lies 9 meV per atom below the crystal.", "The magnetic order is undecided, since the lowest states are too close to rank with confidence. DFT often gives a metal weak moments that the real one lacks, so this one's may not be real."]}, "run_times": {"this_property": ["Our DFT code, r²SCAN single point with Bader charges (7 atoms, 800 k-points, spin-polarised): 43 s on 16 vCPUs (AMD EPYC)."]}}